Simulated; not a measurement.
{"formula": "SrAu4Ge2", "space_group": "C2/m", "property": "Mössbauer parameters", "of": {"nucleus": "197Au"}, "method": {"name": "r²SCAN", "program": "dft", "known_error": "Those of linear gold(I) were 11 to 38% too small, and those of square-planar gold(III) up to 1.9 mm/s off, most of all where the measured one is near zero."}, "notes": ["Spin–orbit coupling is left out, which can move the gradients at and beside Au. In our tests it moved some heavy elements' by next to nothing, and Bi's in Bi₂Se₃ by over half.", "The line was fitted to shifts from −1.47 to +2.45 mm/s, so one outside that range may be further off."], "structure": {"cell": {"a": 7.334, "b": 6.252, "c": 6.827, "beta": 105.66}, "sites": [["Sr", "2a", 0, 0, 0], ["Au", "8j", 0.1657, 0.2377, 0.6659], ["Ge", "4i", 0.4599, 0, 0.7999]], "relaxed_in": "r²SCAN", "starting_structure": "a calculated one from the Alexandria database"}, "values": {"sites": {"Au": {"isomer_shift_mm_per_s": null, "quadrupole_splitting_mm_per_s": -2.36, "Vzz_1e21_V_per_m2": -22.1, "asymmetry": 0.2, "Vzz_axis": "at 19° to its shortest bond (to Ge)"}}}, "ground_state": {"method": "r²SCAN", "program": "dft", "energy_above_hull_meV_per_atom": 36, "magnetic_order": "none"}, "notes_on_the_results": {"notes": ["The parameters are for atoms at rest. Velocities are for the γ ray of 77.3 keV. The splitting has the sign of eQVzz, for the ground level's tabulated quadrupole moment Q of +547 mb (Stone, IAEA, INDC(NDS)-0833, 2021).", "At Au the isomer shift comes out as +3.21 mm/s.", "By Löwdin's projections in the DFT code, Au's d orbitals hold 9.69 electrons, and dxy + dx²−y² − (dxz + dyz)/2 − dz² is +0.09, with z along the axis of Vzz. These counts move charge from anions to cations, so they compare only between sites with like neighbours, and to about 0.03 electron. A positive imbalance makes Vzz more positive, but uneven p orbitals, which aren't counted, often outweigh it.", "The isomer shift is against a source in Pt, from the density at the nucleus by a straight line that is fitted to the measured shifts of 12 sites. It misses those by nearly a fifth of their range, so the shift isn't given as a value."]}, "run_times": {"this_property": ["r²SCAN single point with electric field gradients (7 atoms, 2,890 k-points): 50 s on 16 vCPUs (Intel Xeon).", "r²SCAN single point with electric field gradients on a coarser k-mesh as a check (7 atoms, 1,352 k-points): 3.3 min on 4 vCPUs (Intel Xeon).", "r²SCAN single point (7 atoms, 600 k-points): 14 s on 16 vCPUs (AMD EPYC).", "Together these used 30 vCPU-minutes."]}}